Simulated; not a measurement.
{"formula": "CsGdMgSe3", "space_group": "Cmcm", "property": "magnetic ground state among collinear orders", "method": {"name": "r²SCAN+rVV10", "program": "dft", "known_error": "On compounds whose moments are Gd's in our tests, it told rightly whether a magnet has a net moment or is an antiferromagnet in 74 of 88, and gave a net moment to 14 of the 68 antiferromagnets. Its competing phases and elements may have used any of our builds. Put on one zero, their energies agreed within 0.13 meV per atom in nine of ten, but about one magnetic run in fifty ended in another state."}, "notes": ["The moments are spins alone, and a site's is that within a sphere whose radius is about 0.4 of its atom's shortest bond.", "The gap in r²SCAN+rVV10 is typically 20 to 30% too narrow, by our tests."], "caution": "Some of these results are doubtful; see the notes after them.", "structure": {"cell": {"a": 4.265, "b": 15.756, "c": 11.214}, "sites": [["Cs", "4c", 0, 0.2608, 0.25], ["Gd", "4a", 0, 0, 0], ["Mg", "4c", 0, 0.5408, 0.25], ["Se", "4c", 0, 0.9468, 0.25], ["Se", "8f", 0, 0.3804, 0.5539]], "relaxed_in": "r²SCAN+rVV10", "starting_structure": "a calculated one from the Alexandria database"}, "values": {"magnetic_order": "antiferromagnetic", "kind_of_order_is_decided_in_this_method": true, "net_moment_μB_per_formula_unit": 0.0, "site_moments_μB": {"Gd": [6.99, -6.99]}, "list_of_orders": [{"order": "the ground state's order (spins opposed in all of the Gd–Gd pairs at 4.27 Å, all at 5.61 Å and half at 8.16 Å)", "energy_meV_per_magnetic_atom": -2.8}, {"order": "spins opposed in all of the Gd–Gd pairs at 4.27 Å, half at 5.61 Å and half at 8.16 Å", "energy_meV_per_magnetic_atom": -2.1}, {"order": "spins opposed in all of the Gd–Gd pairs at 4.27 Å, none at 5.61 Å and half at 8.16 Å", "energy_meV_per_magnetic_atom": -1.5}, {"order": "spins opposed in none of the Gd–Gd pairs at 4.27 Å, all at 5.61 Å and none at 8.16 Å", "energy_meV_per_magnetic_atom": -1.3}, {"order": "parallel spins", "energy_meV_per_magnetic_atom": 0}]}, "ground_state": {"method": "r²SCAN+rVV10", "program": "dft", "energy_above_hull_meV_per_atom": 14}, "notes_on_the_results": {"notes": ["By their coarse meshes of k-points, the list's energies can be several meV off.", "Spins are opposed in all of the Gd–Gd pairs at 4.27 Å and in all at 5.61 Å. The spins form alternating (112) layers, 3.3 Å apart. The pairs that Se bridges at over 140° are Gd–Se–Gd at 5.61 Å (147°), all opposed.", "This is the lowest state found from nine collinear starts. The list's distances and energies, per Gd, are from rougher runs with fewer k-points, on the structure relaxed from parallel spins. With the full k-points, and relaxed only where that promised a gain, this state lies 2.6 meV per Gd below parallel spins. Relaxing this order promised next to no gain, so its structure is the one to which the parallel start relaxed. The list leaves out further states, from −1.3 up."]}}